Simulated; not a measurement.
{"material": "amorphous Si₉₄Al₆ oxynitride with 38% N", "family": "silicate glasses and oxynitrides", "design": {"base": "Si", "second": "Al", "second_percent": 6, "third": null, "third_percent": 0, "fourth": null, "fourth_percent": 0, "nitrogen": 38}, "nominal_atomic_percent": {"Al": 2.26, "N": 23.69, "O": 38.65, "Si": 35.4}, "method": "One cell of this glass, which learned potentials quenched from the melt and DFT then relaxed. One cell's values scatter about the glass's. Springs kept the hot anions from pairing. So fast a quench leaves more disorder than a real glass has, and the composition may really crystallise or unmix. VASP then calculated the cells in r²SCAN+rVV10 at one k-point, without spin. A cell counts as relaxed if no force is over 0.15 eV/Å. A learned potential proposes how the ions follow a strain or a field, and directions in which it slides are pinned. That can leave one cell's modulus a fifth too high. The moduli are Voigt's averages, an upper bound. Neighbours are counted within 1.32 times the cation's usual distance to its three nearest anions, and their means are over the cations. The mean bond length averages each kind of bond's median. The formation energy is from the elements' crystals and molecules, whose runs had their own cutoff and k-meshes, with no correction. The electrons' responses are plain r²SCAN's. The spectrum is of independent electrons on a finer mesh, with the empty bands raised by HSE06's shift. Tauc's line is fitted where α is 30,000 to 200,000 per cm, and no gap is given where it ends well below the cells' lowest transitions. The index is at 633 nm, from ε∞ in a finite field, with that spectrum's dispersion.", "check_against_measurements": {"summary": "Against measurements on dense films and bulk glasses of oxides and oxynitrides, this method's mean error, and its root-mean-square error in a change, were: density 1% low and 5% (45 cases); Young's modulus 18% low and 21% (29 cases); index 1% high and 3% (34 cases); dielectric constant κ 3% low and 37% (76 cases); Tauc gap 13% low and 23% (31 cases, and 1 with no value). Over amorphous materials of all sorts, they were 1% high and 2% for 50 bond lengths, and 1% high and 13% for 53 coordination numbers. No formation energy or thermal conductivity was compared.", "properties": {"density": {"bar": "met", "least_change_taken_as_resolved": "12%"}, "Young's modulus": {"bar": "missed, with an error in a change of 21% (23% among films), against a bar of 11% and 64% for predicting no change", "least_change_taken_as_resolved": "26%"}, "refractive index": {"bar": "missed, with an error in a change of 4.1% among films, against a bar of 3.5% and 19% for predicting no change", "least_change_taken_as_resolved": "7%"}, "dielectric constant κ": {"bar": "missed, with an error in a change of 37% (45% among films), against a bar of 15% and 90% for predicting no change", "least_change_taken_as_resolved": "57%"}, "Tauc gap": {"bar": "missed, with an error in a change of 23%, against a bar of 9% and 39% for predicting no change", "least_change_taken_as_resolved": "26%"}, "mean bond length": {"bar": "missed, with an error in a change of 2.7% among films, against a bar of 2% and 22% for predicting no change", "least_change_taken_as_resolved": "4%"}, "mean coordination number": {"bar": "missed, with an error in a change of 13% (15% among films), against a bar of 10% and 69% for predicting no change", "least_change_taken_as_resolved": "17%"}}}, "atoms_in_the_cell": {"Al": 3, "N": 23, "O": 38, "Si": 34}, "density_g_per_cm3": 2.8, "youngs_modulus_gpa": 150.732, "mean_coordination": 3.973, "mean_bond_length_angstrom": 1.696, "formation_energy_ev_per_atom": -2.114, "static_dielectric_constant": 6.317, "refractive_index": 1.744, "tauc_gap_ev": 4.276, "bulk_modulus_gpa": 105.066, "shear_modulus_gpa": 59.772, "electronic_dielectric_constant": 2.981, "hse06_gap_between_levels_at_gamma_ev": 4.289, "failures": [], "structure_from_the_learned_potential": {"cubic_cell_side_angstrom": 10.552, "positions_angstrom": {"Al": [[5.993, 6.259, 9.88], [9.61, 4.408, 3.707], [3.992, 5.443, 8.401]], "N": [[6.749, 1.557, 1.312], [6.557, 4.508, 9.2], [5.229, 1.922, 9.505], [1.294, 4.842, 0.018], [6.859, 9.997, 10.161], [1.329, 9.497, 10.408], [0.356, 3.769, 8.145], [2.524, 6.491, 8.728], [5.957, 7.347, 0.8], [7.881, 9.137, 1.703], [2.292, 9.884, 2.429], [1.932, 7.116, 1.252], [4.426, 3.925, 7.577], [10.441, 6.642, 8.971], [4.712, 5.8, 2.887], [1.446, 2.321, 6.602], [8.835, 3.233, 2.291], [4.122, 5.468, 10.493], [6.468, 8.529, 5.882], [8.916, 7.84, 7.002], [1.978, 1.661, 3.987], [6.406, 2.461, 6.975], [0.662, 6.445, 6.449]], "O": [[8.682, 8.72, 4.412], [6.61, 2.59, 3.542], [9.138, 2.248, 6.801], [2.628, 2.626, 9.251], [4.788, 9.678, 1.23], [0.705, 0.903, 8.702], [4.872, 6.522, 5.662], [0.675, 2.525, 1.344], [5.989, 4.126, 1.435], [9.169, 5.861, 4.715], [10.269, 0.653, 2.777], [2.71, 5.425, 4.797], [8.668, 5.196, 7.252], [1.278, 8.822, 7.871], [7.796, 6.711, 9.246], [3.156, 0.097, 8.83], [9.256, 0.797, 0.536], [5.358, 6.735, 8.194], [1.0, 7.147, 3.812], [2.574, 7.957, 5.487], [6.635, 10.532, 3.937], [8.055, 10.505, 6.658], [10.349, 3.65, 5.03], [9.819, 7.404, 2.103], [0.518, 4.961, 2.519], [3.278, 1.18, 0.686], [4.002, 1.809, 5.829], [4.196, 8.728, 7.2], [4.283, 9.791, 4.847], [9.226, 8.997, 9.659], [7.47, 6.726, 2.951], [3.018, 3.941, 1.871], [5.538, 8.285, 3.272], [9.127, 4.547, 9.882], [4.526, 1.062, 2.93], [2.242, 10.485, 6.148], [7.74, 1.538, 8.966], [4.972, 4.037, 4.907]], "Si": [[0.078, 4.92, 9.355], [6.612, 1.134, 10.141], [1.175, 7.184, 7.961], [9.471, 6.296, 6.253], [2.477, 6.099, 10.4], [3.269, 9.291, 5.994], [1.355, 2.366, 8.291], [9.081, 7.673, 8.748], [5.742, 3.214, 8.441], [5.753, 9.287, 4.51], [8.505, 9.904, 0.263], [1.583, 10.085, 8.903], [6.134, 1.162, 2.947], [3.739, 0.189, 1.852], [7.813, 1.488, 7.288], [4.953, 3.046, 6.191], [5.31, 7.621, 6.788], [9.759, 1.842, 1.71], [4.325, 5.455, 4.553], [2.431, 1.472, 5.565], [8.054, 5.072, 8.778], [1.443, 3.937, 1.429], [10.487, 3.106, 6.515], [5.919, 6.934, 2.465], [1.879, 8.818, 1.139], [6.27, 9.014, 0.885], [0.671, 6.638, 2.355], [8.493, 8.03, 2.901], [8.113, 8.988, 6.002], [1.726, 6.666, 5.153], [1.281, 0.538, 3.128], [3.621, 1.414, 9.672], [7.122, 3.086, 2.047], [4.441, 4.739, 1.516]]}}, "structure_relaxed_by_dft": {"cubic_cell_side_angstrom": 10.525, "positions_angstrom": {"Al": [[5.974, 6.241, 9.856], [9.57, 4.398, 3.692], [3.986, 5.423, 8.37]], "N": [[6.733, 1.56, 1.314], [6.531, 4.493, 9.178], [5.21, 1.912, 9.482], [1.29, 4.823, 0.02], [6.839, 9.976, 10.125], [1.282, 9.472, 10.402], [0.354, 3.762, 8.127], [2.525, 6.474, 8.697], [5.918, 7.329, 0.792], [7.859, 9.103, 1.684], [2.277, 9.865, 2.435], [1.94, 7.088, 1.246], [4.415, 3.908, 7.543], [10.411, 6.624, 8.958], [4.691, 5.786, 2.874], [1.474, 2.344, 6.582], [8.821, 3.235, 2.278], [4.116, 5.436, 10.455], [6.458, 8.516, 5.875], [8.892, 7.813, 6.982], [1.972, 1.687, 3.96], [6.398, 2.457, 6.948], [0.644, 6.412, 6.436]], "O": [[8.667, 8.692, 4.391], [6.612, 2.595, 3.543], [9.129, 2.245, 6.768], [2.616, 2.629, 9.244], [4.778, 9.667, 1.238], [0.695, 0.904, 8.665], [4.864, 6.502, 5.645], [0.682, 2.5, 1.343], [5.989, 4.129, 1.434], [9.122, 5.847, 4.691], [10.223, 0.642, 2.785], [2.698, 5.396, 4.782], [8.632, 5.172, 7.233], [1.267, 8.8, 7.857], [7.774, 6.693, 9.232], [3.136, 0.09, 8.835], [9.236, 0.802, 0.523], [5.345, 6.72, 8.175], [1.0, 7.128, 3.801], [2.559, 7.918, 5.51], [6.63, 10.512, 3.939], [8.055, 10.481, 6.638], [10.337, 3.659, 5.011], [9.812, 7.401, 2.086], [0.516, 4.938, 2.513], [3.266, 1.192, 0.713], [4.012, 1.783, 5.801], [4.184, 8.718, 7.192], [4.26, 9.744, 4.825], [9.202, 8.988, 9.613], [7.462, 6.689, 2.915], [3.017, 3.921, 1.868], [5.548, 8.263, 3.264], [9.097, 4.534, 9.874], [4.517, 1.071, 2.951], [2.218, 10.464, 6.114], [7.723, 1.556, 8.941], [4.965, 4.021, 4.877]], "Si": [[0.072, 4.907, 9.339], [6.598, 1.135, 10.115], [1.171, 7.162, 7.941], [9.432, 6.271, 6.232], [2.475, 6.078, 10.368], [3.247, 9.266, 5.985], [1.355, 2.367, 8.269], [9.056, 7.652, 8.724], [5.723, 3.2, 8.415], [5.742, 9.266, 4.503], [8.483, 9.88, 0.257], [1.561, 10.059, 8.899], [6.125, 1.167, 2.948], [3.725, 0.195, 1.878], [7.804, 1.488, 7.262], [4.948, 3.033, 6.162], [5.298, 7.606, 6.771], [9.73, 1.835, 1.709], [4.311, 5.438, 4.534], [2.434, 1.479, 5.531], [8.026, 5.053, 8.763], [1.442, 3.916, 1.426], [10.476, 3.108, 6.492], [5.903, 6.911, 2.452], [1.869, 8.795, 1.145], [6.248, 8.991, 0.869], [0.678, 6.613, 2.342], [8.475, 8.004, 2.878], [8.105, 8.966, 5.981], [1.71, 6.634, 5.147], [1.266, 0.547, 3.132], [3.604, 1.413, 9.67], [7.118, 3.085, 2.043], [4.432, 4.721, 1.507]]}}, "run_times": ["melt and quench on the learned potential PET-MAD-S 1.6 (with VASP's single points, to correct its pressure), 6 runs (98 to 101 atoms): 6,389 to 8,489 s each on 4 vCPUs (AMD EPYC).", "r²SCAN+rVV10 relaxation in VASP, 6 runs (98 to 101 atoms): 223 to 512 s each on 16 vCPUs (AMD EPYC).", "r²SCAN response to a field in VASP, 4 runs (98 to 101 atoms): 648 to 1,506 s each on 16 vCPUs (AMD EPYC).", "r²SCAN response to a field in VASP (again, by damped steps, as the Born charges had missed their sum rule), 2 runs (101 atoms): 1,867 to 2,035 s each on 16 vCPUs (AMD EPYC).", "r²SCAN+rVV10 force constants in VASP, 4 runs (98 to 101 atoms): 424 to 717 s each on 16 vCPUs (AMD EPYC).", "r²SCAN+rVV10 elastic constants in VASP, 6 runs (98 to 101 atoms): 532 to 1,091 s each on 16 vCPUs (AMD EPYC, Intel Xeon).", "HSE06 levels in VASP, 4 runs (98 to 101 atoms): 119 to 161 s each on 16 vCPUs (AMD EPYC).", "r²SCAN optical spectrum in VASP, 4 runs (98 to 101 atoms): 331 to 745 s each on 16 vCPUs (AMD EPYC, Intel Xeon)."]}